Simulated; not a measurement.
{"formula": "Fe3Rh5", "space_group": "Cmmm", "property": "magnetic ground state among collinear orders", "method": {"name": "r²SCAN", "program": "dft", "known_error": "On metals of V to Ni other than oxides and halides in our tests, it told rightly whether a magnet has a net moment or is an antiferromagnet in 82 of 96, made strong magnets' net moments 14% too large on average, and gave moments to 13 of 22 that have no magnetic order. Its competing phases and elements may have used any of our builds. Put on one zero, their energies agreed within 0.13 meV per atom in nine of ten, but about one magnetic run in fifty ended in another state."}, "notes": ["The moments are spins alone, and a site's is that within a sphere whose radius is about 0.4 of its atom's shortest bond.", "A label such as Fe1 counts that element's sites, in the structure's order.", "The polarisation is averaged over about 0.1 eV.", "Moments that are too large can reverse the polarisation's sign, as they do in iron.", "r²SCAN puts the magnetic metals Cr, Fe and Co too low in energy beside many of their compounds, so one that has been made can seem unstable, most of all where that element is among its competing phases.", "In our tests r²SCAN made most magnetic metals' net moments too large, a few by over half. A weak moment can be several times too large, and even a large one may not be real."], "caution": "Some of these results are doubtful; see the notes after them.", "values": {"magnetic_order": "ferromagnetic", "kind_of_order_is_decided_in_this_method": false, "net_moment_μB_per_formula_unit": 13.23, "magnetisation_T": 1.43, "site_moments_μB": {"Fe1": 3.33, "Fe2": 3.41, "Rh1": 0.58, "Rh2": 0.75, "Rh3": 0.73}, "spin_polarisation_at_fermi_level_percent": 21, "list_of_orders": [{"order": "parallel spins", "energy_meV_per_magnetic_atom": 0}, {"order": "spins opposed in none of the Fe1–Fe2 pairs at 2.96 Å, half of the Fe2–Fe2 pairs at 3.46 Å and none of the Fe1–Fe1 pairs at 3.96 Å", "energy_meV_per_magnetic_atom": 29}, {"order": "spins opposed in half of the Fe1–Fe2 pairs at 2.96 Å, none of the Fe2–Fe2 pairs at 3.46 Å and all of the Fe1–Fe1 pairs at 3.96 Å", "energy_meV_per_magnetic_atom": 44}, {"order": "spins opposed in all of the Fe1–Fe2 pairs at 2.96 Å, all of the Fe2–Fe2 pairs at 3.46 Å and none of the Fe1–Fe1 pairs at 3.96 Å", "energy_meV_per_magnetic_atom": 63}]}, "structure": {"cell": {"a": 6.863, "b": 7.96, "c": 3.96}, "sites": [["Fe", "2a", 0, 0, 0], ["Fe", "4j", 0, 0.2768, 0.5], ["Rh", "2b", 0.5, 0, 0], ["Rh", "4e", 0.25, 0.25, 0], ["Rh", "4h", 0.2197, 0, 0.5]], "relaxed_in": "r²SCAN", "starting_structure": "a calculated one from the Alexandria database"}, "ground_state": {"method": "r²SCAN", "program": "dft", "energy_above_hull_meV_per_atom": 62}, "notes_on_the_results": {"notes": ["By their coarse meshes of k-points, the list's energies can be several meV off.", "The search of magnetic orders also led to another form, with space group Amm2 and 13.56 Å³ per atom, which is 6 meV per atom lower, and which the energy above the hull doesn't count. That form is ferromagnetic, with moments of up to 3.39 μB within atomic spheres.", "The magnetic order is undecided, since the lowest states are too close to rank with confidence. One of them has opposed spins and no net moment, and the values are for another.", "This is the lowest state, but for one that is told of below, found from 21 collinear starts. The list's distances and energies, per Fe, are from rougher runs with fewer k-points, on the structure relaxed from parallel spins. With the two compared states relaxed and with the full k-points, the best other state (spins opposed in half of the Fe1–Fe2 pairs at 2.96 Å, none of Fe2–Fe2 at 3.46 Å and none of Fe1–Fe1 at 3.96 Å) lies 2.3 meV per Fe higher. The list leaves out further states, from +45 up.", "The best other state, which lay at +45 meV per Fe in the rougher runs, has relaxed into a structure that differs from the ground state's by a strain of up to 4.2% and shifts of up to 0.09 Å. A start with parallel spins that is relaxed from there ends in another form, 6 meV per atom below the one whose results are given here. So the difference between the orders holds a change of structure, and isn't only a coupling of the spins.", "The ground state leaves out spin–orbit coupling, which is strong on Rh, and can change or remove the moments, and with them the order and any gap."]}}